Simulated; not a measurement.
{"formula": "Rb2PuF7", "space_group": "C2/c", "property": "refractive index and optical absorption", "method": {"name": "r²SCAN by independent particles, moved to HSE06's gap, without excitons, local fields, phonons or spin–orbit coupling", "program": "dft", "known_error": "We have no test on magnets, and in our tests on 54 other crystals with direct gaps over 1.2 eV, it missed the refractive index measured below the gap by 3% on average."}, "notes": ["Spin–orbit coupling, which is left out, splits a partly filled f shell, and may change the gap and this spectrum markedly.", "The onsets share the error of HSE06's gap. We have no test on such magnets, and in our tests on four magnetic dioxides of actinides HSE06 missed the measured gap by 0.3 eV on average.", "Coordinates of k are in the reciprocal axes of the conventional cell.", "The remaining notes are on the crystal's structure and ground state.", "A partly filled 5f shell has several states in r²SCAN, and a calculation can end in one that is up to 0.1 eV per atom above the lowest, with another gap and another ranking of the magnetic orders.", "r²SCAN puts the filled 5f levels of plutonium too high and the empty ones too low, so the real gap may be much wider than r²SCAN's, as it was by 1.5 to 2 eV in our tests of three dioxides.", "With spin–orbit coupling a gap in r²SCAN is usually too narrow, so it needn't be nearer the real one than the gap without.", "r²SCAN can choose the wrong magnetic order, or give one to a crystal that really has none."], "caution": "Some of these results are doubtful; see the notes after them.", "values": {"refractive_index_at_long_wavelengths": 1.64, "electronic_permittivity": 2.71, "refractive_index_at_589_nm": 1.68, "refractive_index_at_589_nm_by_polarisation": {"at 14° from c": 1.64, "along b": 1.69, "at 50° from a": 1.72}, "birefringence_at_long_wavelengths": 0.073, "birefringence_at_589_nm": 0.084, "abbe_number": 21, "onset_of_direct_absorption_at_1_per_μm_eV": 3.31, "onset_above_band_gap_eV": 0.07, "onset_of_direct_absorption_at_10_per_μm_eV": 4.2, "direct_absorption_at_589_nm_per_μm": 0, "efficiency_of_an_ideal_solar_cell_0.5_μm_thick_by_direct_absorption_percent": 1.9}, "structure": {"cell": {"a": 14.293, "b": 6.908, "c": 8.133, "beta": 126.14}, "sites": [["Rb", "8f", 0.1733, 0.0133, 0.2303], ["Pu", "4e", 0, 0.5364, 0.25], ["F", "4e", 0, 0.8489, 0.25], ["F", "8f", 0.0745, 0.3747, 0.0663], ["F", "8f", 0.1093, 0.2928, 0.4281], ["F", "8f", 0.1707, 0.3811, 0.8589]], "relaxed_in": "r²SCAN", "starting_structure": "a calculated one from the Alexandria database"}, "ground_state": {"method": "r²SCAN", "program": "dft", "energy_above_hull_meV_per_atom": 5, "magnetic_order": "ferromagnetic", "kind_of_order_is_decided_in_this_method": false}, "notes_on_the_results": {"notes": ["Every transition is moved up by 1.83 eV, which makes the least direct gap 3.26 eV, as in HSE06. The band gap in HSE06 is 3.24 eV, and without phonons nothing is absorbed between the two.", "The transition across r²SCAN's least direct gap, at the zone-boundary point k = (1, 0, 0), is forbidden or nearly so: its Kane energy 2|p|²/m is under 0.01 eV. No transition at that point up to 3.0 eV higher has a mean Kane energy of 1 eV.", "Some polarisation reaches 1 per μm at 3.29 eV, and at 3.45 eV all of them do, a spread of 0.16 eV. The first polarisation lies at 58° from c and the last at 26° from a, 86° apart.", "Up to 10 eV, the mean ε₂, smoothed by 0.1 eV, has peaks of 1.6 at 4.5 eV, 1.8 at 5.7 eV and 2.0 at 6.7 eV.", "The shift exceeds the gap that it corrects, so the strength of the absorption near the edge is uncertain. Where that absorption is strong, the index is uncertain too, even at long wavelengths. In a magnet one shift for all transitions is crude, and those within an ion's own shell, which colour many such crystals, are missing. With Pu, spin–orbit coupling could lower the edge by anything from almost nothing to about 1.2 eV, and no value from this spectrum is corrected for that. If p, d or f levels of Pu form a band edge, spin–orbit coupling mixes them, which can brighten a weak or forbidden transition, though not one that parity forbids, and can shrink the spread between polarisations. r²SCAN misplaces the f levels of Pu, so the transitions from or to them are unreliable.", "The remaining notes are on the crystal's structure and ground state.", "The crystal's relaxation moved far from the starting structure.", "The ground state's moments on plutonium are the spins alone, without the orbital moments that spin–orbit coupling brings. The real moments on plutonium, and their order, may be quite different, or they may vanish.", "The magnetic order is undecided, since the lowest states are too close to rank with confidence."]}, "run_times": {"this_property": ["HSE06 single point with band energies, 2 runs (20 atoms, 3×3×3 k-mesh, bands at 6 k-points, spin-polarised): 5.7 to 6.8 min each on 16 vCPUs (AMD EPYC).", "PBEsol+U single point, 2 runs (20 atoms, 12 k-points, spin-polarised): 15 to 21 s each on 4 vCPUs (AMD EPYC).", "PBEsol+U search for the lowest filling of the orbitals (20 atoms, 12 k-points, spin-polarised, light settings): 65 s on 4 vCPUs (AMD EPYC).", "r²SCAN single point with independent-particle optics, 2 runs (20 atoms, 128 k-points, spin-polarised): 60 s (1 k-point for the optics, 51 empty bands) and 6.9 min (91 empty bands, k·p interpolation between the k-points) on 16 vCPUs (AMD EPYC).", "Together these used 5.6 vCPU-hours."]}}